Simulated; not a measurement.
{"formula": "Li2AgIn", "space_group": "F-43m", "property": "orbital make-up of the electronic states", "method": {"name": "r²SCAN, with Löwdin's projections of the states", "program": "our DFT code", "known_error": "In our tests on 61 crystals, our DFT code and VASP agreed within 0.05 eV on a centre and 1 point on a share nine times in ten, but another choice of orbitals often changes a share by 10 to 60% of itself, and typically moves a centre by 0.1 eV, or by 0.3 for an early metal's d and 0.7 for a metal's p."}, "notes": ["Our DFT code projects the states on free atoms' orbitals, made orthogonal by Löwdin's method, and our own script averages over energy, so counts and shares are approximate.", "A shell's centre is the mean energy of the middle 80% of its filled states, over all its element's atoms, and its marks are the means around their 10% and 90% points. Its count includes its share of the bonds, so a formally empty shell has one too.", "Energies are from the Fermi level, and states are counted down to −12 eV, or −17 for In 5s and In 5p. A shell may have gaps between its marks, so its centre is a mean and needn't be a level. Weight in a distant band can pull a mark far out, and the centre too.", "Densities of states are of both spins, and are converged to about 5%, except beside narrow peaks and in dips. Those at the Fermi level are averaged over about 0.1 eV, so beside a steep edge they take in its tail.", "The rest of the states lies in shells that aren't named, such as most elements' outer s, or in no orbital, as between the atoms. Most metals' empty p shells aren't projected on, so their neighbours' counts and shares take in part of that weight.", "These states are calculated without spin–orbit coupling, which would split In 5p."], "structure": {"cell": {"a": 6.543}, "sites": [["Li", "4a", 0, 0, 0], ["Li", "4c", 0.25, 0.25, 0.25], ["Ag", "4b", 0.5, 0.5, 0.5], ["In", "4d", 0.75, 0.75, 0.75]], "relaxed_in": "r²SCAN", "starting_structure": "a measured one from the Crystallography Open Database"}, "values": {"filled_shells": {"Ag 4d": {"electrons_per_atom": 9.8, "centre_eV": -5.02, "lower_mark_eV": -5.4, "upper_mark_eV": -4.5}, "In 5s": {"electrons_per_atom": 1.4, "centre_eV": -5.64, "lower_mark_eV": -7.2, "upper_mark_eV": -1.8}, "In 5p": {"electrons_per_atom": 2.9, "centre_eV": -1.89, "lower_mark_eV": -4.9, "upper_mark_eV": -0.3}}, "states_at_the_fermi_level_per_eV_per_atom": 0.31, "mean_states_per_eV_per_atom_in_ranges_from_the_fermi_level": {"−1.5 to 0 eV": 0.35, "−0.3 to 0 eV": 0.32, "0 to 0.3 eV": 0.3, "0 to 1.5 eV": 0.25}, "shares_at_the_fermi_level_percent": {"In 5p": 70, "Ag 4d": 5, "In 5s": 4, "the rest": 21}, "states_at_the_fermi_level_per_eV_per_atom_of_its_element": {"Ag 4d": 0.058, "In 5s": 0.055, "In 5p": 0.86}}, "ground_state": {"method": "r²SCAN", "program": "our DFT code", "energy_above_hull_meV_per_atom": 0, "magnetic_order": "none"}, "notes_on_the_results": {"notes": ["Within 1.5 eV of the Fermi level the density of states, per eV and atom and averaged over about 0.1 eV, is highest (0.39) at −1.00 eV. It stays above half of that from −1.88 to +1.33 eV. Within 1.5 eV of the Fermi level it is lowest (0.17) at the upper end of that range."]}, "run_times": {"this_property": ["Our DFT code, r²SCAN single point with density of states (4 atoms, 9×9×9 k-mesh, 17×17×17 k-mesh for the density of states): 11 s on 4 vCPUs (AMD EPYC)."]}}